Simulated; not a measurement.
{"formula": "Ba4SrInAl5", "space_group": "P-6m2", "property": "electric field gradients and quadrupole couplings", "method": {"name": "r²SCAN", "program": "dft", "known_error": "In our tests on 74 crystals, 83 quadrupole couplings of various elements lay typically 10% from the measured ones, and within 25% four times in five, though small ones can be far off."}, "notes": ["The gradients are for atoms at rest. Vzz is the tensor's principal value of largest size. A coupling is the size of eQVzz/h, for the isotope's tabulated quadrupole moment Q (Stone, IAEA, INDC(NDS)-0833, 2021). A site's number counts its element's sites in the structure's order.", "Spin–orbit coupling is left out, which can move the gradients at and beside In. In our tests it moved some heavy elements' by next to nothing, and Bi's in Bi₂Se₃ by over half."], "caution": "Some of these results are doubtful; see the notes after them.", "structure": {"cell": {"a": 6.08, "c": 11.084}, "sites": [["Ba", "2g", 0, 0, 0.3279], ["Ba", "2h", "1/3", "2/3", 0.1999], ["Sr", "1e", "2/3", "1/3", 0], ["In", "1a", 0, 0, 0], ["Al", "2i", "2/3", "1/3", 0.3244], ["Al", "3k", 0.4873, 0.5127, 0.5]], "relaxed_in": "r²SCAN", "starting_structure": "a calculated one from the Open Quantum Materials Database"}, "values": {"sites": {"Ba1": {"Vzz_1e21_V_per_m2": 1.61, "asymmetry": 0.0, "isotope": "137Ba", "quadrupole_coupling_size_MHz": 9.16, "highest_NQR_line_MHz": 4.58}, "Ba2": {"Vzz_1e21_V_per_m2": -5.21, "asymmetry": 0.0, "isotope": "137Ba", "quadrupole_coupling_size_MHz": 29.8, "highest_NQR_line_MHz": 14.9}, "Sr": {"Vzz_1e21_V_per_m2": -1.22, "asymmetry": 0.0, "isotope": "87Sr", "quadrupole_coupling_size_MHz": 8.96, "highest_NQR_line_MHz": 1.49}, "In": {"Vzz_1e21_V_per_m2": 3.26, "asymmetry": 0.0, "isotope": "115In", "quadrupole_coupling_size_MHz": 60.8, "highest_NQR_line_MHz": 10.1}, "Al1": {"Vzz_1e21_V_per_m2": 0.0}, "Al2": {"Vzz_1e21_V_per_m2": -1.1, "asymmetry": 0.31, "Vzz_axis": "along c", "isotope": "27Al", "quadrupole_coupling_size_MHz": 3.92, "highest_NQR_line_MHz": 1.15}}}, "ground_state": {"method": "r²SCAN", "program": "dft", "energy_above_hull_meV_per_atom": 0, "magnetic_order": "none"}, "notes_on_the_results": {"notes": ["By Löwdin's projections, Al2's p orbital along the axis of Vzz holds 0.77 electrons, and the two across it 0.70 each on average. These counts move charge from anions to cations, so they compare only between sites with like neighbours, and to about 0.03 electron. In our tests an imbalance of under 0.2 electron followed the gradient poorly.", "At Al1, Vzz is under 0.005 in size, and is counted as zero.", "At Ba1, Ba2, Sr and In, a coarser mesh of k-points may change the gradient by up to a quarter, or by 0.04 × 10²¹ V/m² where it is small."]}, "run_times": {"this_property": ["r²SCAN single point with electric field gradients (11 atoms, 726 k-points): 14 s on 16 vCPUs (AMD EPYC).", "r²SCAN single point with electric field gradients (11 atoms, 320 k-points): 19 s on 4 vCPUs (AMD EPYC).", "r²SCAN single point (11 atoms, 320 k-points): 26 s on 4 vCPUs (AMD EPYC).", "Together these used 6.7 vCPU-minutes."]}}